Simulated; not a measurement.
{"formula": "LaAt3", "space_group": "Cmcm", "property": "spin–orbit splittings at the band edges", "method": {"name": "r²SCAN with spin–orbit coupling", "program": "dft", "known_error": "In our tests on 11 semiconductors with no atom heavier than tellurium, r²SCAN's split-off energies were typically 5% under the measured ones (in Carrier and Wei, arXiv:cond-mat/0403409), while its gaps are usually too narrow, and its spin splittings have had only one test against measurement (Sakano et al., arXiv:1205.3005)."}, "notes": ["The bands, and so the gap, were made self-consistent with spin–orbit coupling, with no atom moved.", "The crystal has an inversion, which with time reversal keeps every level twofold, so no band's spins are split.", "Coordinates of k are in the reciprocal axes of the conventional cell.", "The remaining notes are on the crystal's structure and ground state.", "Nearly all the compounds of At from which the hull is built are copies of like elements' compounds, so a missing competing phase is likelier than usual.", "Spin–orbit coupling, left out unless a result names it, is strong in At. In our r²SCAN tests it raised four astatides' formation energies by 0.2 eV per At atom, lowered KAtF₄'s by as much, and narrowed the astatides' gaps by up to 0.9 eV.", "The gap in r²SCAN+rVV10 is typically 20 to 30% too narrow, by our tests.", "With spin–orbit coupling a gap in r²SCAN+rVV10 is usually too narrow, so it needn't be nearer the real one than the gap without."], "caution": "Some of these results are doubtful; see the notes after them.", "values": {"r²SCAN_gap_without_the_coupling_eV": 1.79, "r²SCAN_gap_with_the_coupling_eV": 1.07, "valence_top_at": "Γ", "conduction_bottom_at": "near k = (0, 0.94, 0)", "valence_spin_splitting_meV": 0, "valence_spin_splitting_coefficient_α_eV_Å": 0, "conduction_spin_splitting_meV": 0, "conduction_spin_splitting_coefficient_α_eV_Å": 0}, "structure": {"cell": {"a": 4.491, "b": 14.499, "c": 10.371}, "sites": [["La", "4c", 0, 0.2427, 0.25], ["At", "4c", 0, 0.5772, 0.25], ["At", "8f", 0, 0.1428, 0.5644]], "relaxed_in": "r²SCAN+rVV10", "starting_structure": "a guess, made by putting other elements into another crystal's structure, with its cell estimated from like compounds, by learned potentials and a fit to DFT's volumes"}, "ground_state": {"method": "r²SCAN+rVV10", "program": "dft", "energy_above_hull_meV_per_atom": 0, "magnetic_order": "none"}, "notes_on_the_results": {"notes": ["Without the coupling, the valence edge at Γ has three levels within 567 meV. With it, the second pair of levels there lies 405 meV lower than the first, and the third 923 meV lower. The closest fit to one threefold level has a split-off energy of 608 meV. That doesn't count as a value, since levels so far apart may be unrelated, and fit by chance.", "Without the coupling, the conduction edge isn't a threefold level that lies clear of the other bands, so it gets no split-off energy."]}, "run_times": {"this_property": ["r²SCAN single point, 2 runs (8 atoms): 28 s (45 k-points) and 52 s (120 k-points) on 4 vCPUs (Intel Xeon).", "r²SCAN single point with band energies, 3 runs (8 atoms, 45 k-points): from 34 s (bands at 14 k-points) to 63 s (bands at 62 k-points) on 4 vCPUs (Intel Xeon), summing to 2.2 min.", "r²SCAN+SOC single point with band energies (8 atoms, 45 k-points, with a search for the band edges over many further k-points): 7.3 min on 16 vCPUs (Intel Xeon).", "Together these used 2.2 vCPU-hours."]}}